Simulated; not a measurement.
{"formula": "K2Np2VS6", "space_group": "C2/m", "property": "magnetic ground state among collinear orders", "method": {"name": "r²SCAN+rVV10", "program": "dft", "known_error": "On compounds of Ce, Yb and the actinides in our tests, it told rightly whether a magnet has a net moment or is an antiferromagnet in 29 of 41, and gave moments to 30 of 43 that have no magnetic order."}, "notes": ["The moments are spins alone, and a site's is that within a sphere whose radius is about 0.4 of its atom's shortest bond.", "A label such as S1 counts that element's sites, in the structure's order.", "The values with spin–orbit coupling rest on a further run, with no atom moved and the spins started along c. All the others leave it out. A small change in an actinide's spin doesn't show that the coupling matters little.", "A partly filled 5f shell has several states in r²SCAN, and a calculation can end in one that is up to 0.1 eV per atom above the lowest, with another gap and another ranking of the magnetic orders.", "The moments on neptunium are the spins alone, without the orbital moment, which opposes the spin and is usually as large or larger. The real moments on neptunium, and their order, may be quite different, or they may vanish.", "r²SCAN puts the filled 5f levels of neptunium too high and the empty ones too low, so the real gap may be much wider than r²SCAN's."], "caution": "Some of these results are doubtful; see the notes after them.", "structure": {"cell": {"a": 6.729, "b": 11.522, "c": 7.758, "beta": 106.84}, "sites": [["K", "4g", 0, 0.1686, 0], ["Np", "4h", 0, 0.3335, 0.5], ["V", "2c", 0, 0, 0.5], ["S", "4i", 0.2486, 0, 0.3063], ["S", "8j", 0.2248, 0.1588, 0.6953]], "relaxed_in": "r²SCAN+rVV10", "starting_structure": "a calculated one from the Alexandria database"}, "values": {"magnetic_order": "ferromagnetic", "kind_of_order_is_decided_in_this_method": false, "net_moment_μB_per_formula_unit": 9.0, "magnetisation_T": 0.36, "site_moments_μB": {"Np": 3.09, "V": 2.22, "S1": -0.06, "S2": -0.07}, "with_spin_orbit": {"sizes_of_spin_moments_μB": {"Np": 2.92, "V": 2.23}, "net_spin_moment_μB_per_formula_unit": 8.73}, "without_it_on_the_same_k_points": {"sizes_of_spin_moments_μB": {"Np": 3.09, "V": 2.22}, "net_spin_moment_μB_per_formula_unit": 9.0}, "list_of_orders": [{"order": "parallel spins", "energy_meV_per_magnetic_atom": 0}, {"order": "spins opposed in none of the Np–Np pairs at 3.84 Å, none of the Np–V pairs at 3.84 Å, none at 3.87 Å and all at 7.75 Å", "energy_meV_per_magnetic_atom": 0.1}, {"order": "spins opposed in none of the Np–Np pairs at 3.84 Å, none of the Np–V pairs at 3.84 Å, half at 3.87 Å and none at 7.75 Å", "energy_meV_per_magnetic_atom": 25}, {"order": "spins opposed in all of the Np–Np pairs at 3.84 Å, none of the Np–V pairs at 3.84 Å, half at 3.87 Å and half at 7.75 Å", "energy_meV_per_magnetic_atom": 29}, {"order": "Np opposed to V (spins opposed in none of the Np–Np pairs at 3.84 Å, all of the Np–V pairs at 3.84 Å, all at 3.87 Å and all at 7.75 Å)", "energy_meV_per_magnetic_atom": 77}]}, "ground_state": {"method": "r²SCAN+rVV10", "program": "dft", "energy_above_hull_meV_per_atom": 46}, "notes_on_the_results": {"notes": ["By their coarse meshes of k-points, the list's energies can be several meV off.", "The magnetic order is undecided, since the lowest states are too close to rank with confidence. One of them has opposed spins and no net moment, and the values are for another.", "This is the lowest state found from 12 collinear starts. The list's distances and energies, per Np or V atom, are from rougher runs with fewer k-points, on the structure relaxed from parallel spins. With the full k-points, and relaxed only where that promised a gain, the best other state lies 0.1 meV per Np or V atom higher. The list leaves out further states, from +30 up."]}}